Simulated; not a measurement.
{"series": "Ta on B's site in BP, at each charge, as a scatterer of heat", "what_changes": "the charge", "about": "These values are gathered from the members' own records, and the series may have further members that aren't given here. A pair of members is compared in the methods that have both. The methods disagree on it if two put it in opposite orders, each by more than any stated margin, and it's otherwise too close to tell if one is within that margin. Signs are counted likewise. A percentage is null where the mean size is within the margin. Agreement between methods doesn't show that they're right.", "quantities": [{"quantity": "the thermal resistivity that 1e20 defects per cm³ add at 300 K, in m K/kW", "methods_and_checks": ["Each value is from VASP's force constants in that method, our T-matrix for one defect, and phono3py's Boltzmann equation, with our own sum over the three lowest branches. HSE06 and PBEsol take part of their force constants from r²SCAN, so the three aren't independent. Scattering by free carriers is left out, and for dopants that give them the measured added resistivity is typically four times r²SCAN's. For other impurities r²SCAN's is typically off by a factor of 1.6, either way. Both missed our pass mark of 1.5. Defects nearly always lower the conductivity, so the tally of signs says little here."], "members": [{"member": "a charge of +2", "note": "In r²SCAN the guest has moved 0.9 Å off the site of the B that it replaces, so it isn't a plain substitution.", "r²SCAN": 8.02, "HSE06": 7.62, "PBEsol": 8.09}, {"member": "a charge of 0", "r²SCAN": 7.32, "HSE06": 7.0, "PBEsol": 7.36}], "agreement": {"all methods": {"on_each_member's_sign": {"agree": 2, "disagree": 0}, "on_each_pair's_order": {"agree": 1, "disagree": 0}}, "HSE06 against r²SCAN": {"on_each_member's_sign": {"agree": 2, "disagree": 0}, "on_each_pair's_order": {"agree": 1, "disagree": 0}, "mean_difference": -0.36, "mean_absolute_difference_as_percent_of_the_mean_size": 4.7, "mean_absolute_difference_in_changes_between_members_as_percent_of_their_mean_size": 11.4}, "PBEsol against r²SCAN": {"on_each_member's_sign": {"agree": 2, "disagree": 0}, "on_each_pair's_order": {"agree": 1, "disagree": 0}, "mean_difference": 0.055, "mean_absolute_difference_as_percent_of_the_mean_size": 0.7, "mean_absolute_difference_in_changes_between_members_as_percent_of_their_mean_size": 4.3}}}, {"quantity": "the fall in the conductivity, as a mean over directions, at 300 K with 1e20 defects per cm³, in per cent", "methods_and_checks": ["Each value is from VASP's force constants in that method, our T-matrix for one defect, and phono3py's Boltzmann equation, with our own sum over the three lowest branches. HSE06 and PBEsol take part of their force constants from r²SCAN, so the three aren't independent. Scattering by free carriers is left out, and for dopants that give them the measured added resistivity is typically four times r²SCAN's. For other impurities r²SCAN's is typically off by a factor of 1.6, either way. Both missed our pass mark of 1.5. Defects nearly always lower the conductivity, so the tally of signs says little here."], "members": [{"member": "a charge of +2", "note": "In r²SCAN the guest has moved 0.9 Å off the site of the B that it replaces, so it isn't a plain substitution.", "r²SCAN": 78.4, "HSE06": 79.6, "PBEsol": 79.3}, {"member": "a charge of 0", "r²SCAN": 76.8, "HSE06": 78.2, "PBEsol": 77.8}], "agreement": {"margin": 1.0, "all methods": {"on_each_member's_sign": {"agree": 2, "disagree": 0}, "on_each_pair's_order": {"agree": 1, "disagree": 0}}, "HSE06 against r²SCAN": {"on_each_member's_sign": {"agree": 2, "disagree": 0}, "on_each_pair's_order": {"agree": 1, "disagree": 0}, "mean_difference": 1.3, "mean_absolute_difference_as_percent_of_the_mean_size": 1.7, "mean_absolute_difference_in_changes_between_members_as_percent_of_their_mean_size": 12.5}, "PBEsol against r²SCAN": {"on_each_member's_sign": {"agree": 2, "disagree": 0}, "on_each_pair's_order": {"agree": 1, "disagree": 0}, "mean_difference": 0.95, "mean_absolute_difference_as_percent_of_the_mean_size": 1.2, "mean_absolute_difference_in_changes_between_members_as_percent_of_their_mean_size": 6.3}}}, {"quantity": "the guest's mean stiffness against being moved alone, as a change in per cent from that of the atom that it replaces", "methods_and_checks": ["Each value is from VASP's force constants in that method, our T-matrix for one defect, and phono3py's Boltzmann equation, with our own sum over the three lowest branches. HSE06 and PBEsol take part of their force constants from r²SCAN, so the three aren't independent. Scattering by free carriers is left out, and for dopants that give them the measured added resistivity is typically four times r²SCAN's. For other impurities r²SCAN's is typically off by a factor of 1.6, either way. Both missed our pass mark of 1.5."], "members": [{"member": "a charge of +2", "note": "In r²SCAN the guest has moved 0.9 Å off the site of the B that it replaces, so it isn't a plain substitution.", "r²SCAN": 30.0, "HSE06": 26.0, "PBEsol": 26.0}, {"member": "a charge of 0", "r²SCAN": 30.0, "HSE06": 23.0, "PBEsol": 24.0}], "agreement": {"margin": 2.0, "all methods": {"on_each_member's_sign": {"agree": 2, "disagree": 0}, "on_each_pair's_order": {"agree": 0, "disagree": 0, "too_close_to_tell": 1}}, "HSE06 against r²SCAN": {"on_each_member's_sign": {"agree": 2, "disagree": 0}, "on_each_pair's_order": {"agree": 0, "disagree": 0, "too_close_to_tell": 1}, "mean_difference": -5.5, "mean_absolute_difference_as_percent_of_the_mean_size": 18.3, "mean_absolute_difference_in_changes_between_members_as_percent_of_their_mean_size": null}, "PBEsol against r²SCAN": {"on_each_member's_sign": {"agree": 2, "disagree": 0}, "on_each_pair's_order": {"agree": 0, "disagree": 0, "too_close_to_tell": 1}, "mean_difference": -5.0, "mean_absolute_difference_as_percent_of_the_mean_size": 16.7, "mean_absolute_difference_in_changes_between_members_as_percent_of_their_mean_size": null}}}]}